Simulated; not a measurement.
{"property": "adsorption energy", "adsorbate": "GaCl3", "adsorbate_name": "gallium trichloride", "adsorbate_formula": "Cl3Ga", "surface": "bare anatase TiO₂(101)", "series": ["Adsorption of compounds of Ga on bare anatase TiO₂(101), changing the ligands", "Adsorption of the compounds MCl3 on bare anatase TiO₂(101), changing the central atom M", "Adsorption of GaCl3 on bare oxides, changing the oxide"], "definition": "The energy of the slab with one adsorbate, less those of the relaxed clean slab and the free adsorbate, so that a negative one means binding. It has no zero-point, thermal or spin–orbit term.", "method": "Plane-wave PAW DFT, with a dipole correction and Gaussian smearing of 0.01 eV, extrapolated to none. r²SCAN+rVV10 relaxed the slabs at a cutoff of 570 eV with the Γ point. rev-vdW-DF2, RPBE-D3, HSE06-D3 and ωB97M-V are self-consistent single points on those structures, at 510 eV (570 for ωB97M-V). D3 is the dftd3 library's, with zero damping for RPBE and Becke–Johnson damping for HSE06. The free adsorbate is in a box, at Γ. The DFT code's cutoffs are the middle of a smooth edge, and its single points have its search for lower electronic states. The slab's runs have no spin, and that with the adsorbate was tested for a magnetic state.", "slab": "The slab was cut from the bulk crystal, with 4 corrugated layers, of which the lowest is held. Its back is bare and relaxed. Its cell has 96 O and 48 Ti, and one adsorbate on one side, which is 0.86 per nm².", "search": "The learned potential PET-MAD with D3 and another learned potential proposed poses from 208 starts and 48 further moves. DFT took a few steps in 9 trials, and went on to relax 5. The search was for the whole molecule, and didn't look for its reactions, whose products may lie much lower. Starts were put in contact, so a barrier may lie between the gas and a structure here.", "known_errors": "Against 25 measured energies of small molecules on bare MgO, TiO₂ and ZnO, r²SCAN+rVV10 passed our check. It missed them by 0.12 eV on average (20% of their mean), always binding too strongly, and changes between like cases by 0.08 eV (23%). The other methods' errors in the energies were 9% in rev-vdW-DF2, 17% in RPBE-D3, 24% in HSE06-D3 and 19% in ωB97M-V. None of those adsorbates had Cl or Ga, so this case counts as unchecked. In 76 adsorptions of molecules on silicon and, less often, its oxide and nitride, mostly weak ones, the mean differences from our values corrected to CCSD(T) were 8% (0.05 eV) for r²SCAN+rVV10, 10% for rev-vdW-DF2, 12% for ωB97M-V, 15% for RPBE-D3 and 17% for HSE06-D3. In 70 random cases, two searches that were at least as thorough as this one differed by over 0.05 eV in five (by up to 1.2 eV, or about 50%), and in a sixth only one of them found a minimum with the molecule whole. So a lower structure is missed in a few per cent or more. In 25 cases, 1.3 to 2 times the area moved the energy by 0.02 eV on average (1%), and 0.19 at most. In 27 cases on nine crystalline faces, a slab half as thick again moved it by 0.01 eV on average (1%) and 0.08 at most, but on rutile TiO₂(110) the thickness moved it by up to 0.3 eV (12%).", "notes": ["The energies count from a single molecule, but its vapour can be largely dimers or larger clusters, from which it would bind less strongly."], "adsorption_energy_eV": {"r²SCAN+rVV10": -2.23, "rev-vdW-DF2": -1.84, "RPBE-D3": -1.76, "HSE06-D3": -2.33, "ωB97M-V": -2.22}, "agreement": "The 5 functionals agree on the sign. They span 0.57 eV, or 26% of r²SCAN+rVV10's value.", "log10_of_the_desorption_rate_per_s": {"about": "Only an estimate, which takes the binding energy for the barrier. Its prefactor of 1e16 per second is assumed, and could be off by two or three powers of ten. Each 0.1 eV of error in the energy is about another, and r²SCAN+rVV10 mostly binds too strongly, so the true rate is probably higher, and may lie outside the range. A reaction may come first.", "150 °C": {"r²SCAN+rVV10": -11, "range_over_the_functionals": [-12, -5]}, "300 °C": {"r²SCAN+rVV10": -4, "range_over_the_functionals": [-4, 1]}}, "in_r²SCAN+rVV10": {"geometry": {"about": "A bond here is a distance within 0.4 Å of the sum of two covalent radii, or 0.3 Å with H.", "binding": "Its Ga is bonded to 1 O of the surface; 2 of its Cl are each bonded to 1 Ti of the surface.", "bonds_to_the_surface": {"adsorbate Ga (which had bonds to 3 Cl) to surface O (which had bonds to 2 Ti)": {"ang": [1.87], "bond_index_ICOBI": [0.58]}, "adsorbate Cl (which had bonds to 1 Ga) to surface Ti (which had bonds to 5 O)": {"ang": [2.69, 2.69], "bond_index_ICOBI": [0.25, 0.25]}}, "height_of_its_lowest_Ga_over_the_outermost_O_ang": 1.63, "its_most_changed_bonds_free_and_adsorbed_ang": {"Ga–Cl": [[2.1, 2.216], [2.1, 2.216], [2.1, 2.123]]}, "angles_free_and_adsorbed_deg": {"at its bonded Ga": [[120.0, 120.0, 120.0], [105.9, 114.5, 114.5]]}, "largest_move_in_the_slab_but_for_H_ang": {"Ti": 0.25}, "shortest_distance_to_its_periodic_images_ang": 7.76}, "parts_of_the_energy_eV": {"straining_the_slab": 0.81, "straining_the_adsorbate": 0.76, "joining_the_two_in_those_shapes": -3.8}, "rVV10's_term_within_the_whole_eV": -0.42, "bader_charges_e": {"net_on_the_adsorbate's_atoms": -0.03, "at_its_closest_bonds_before_and_after": {"adsorbate Ga (which had bonds to 3 Cl)": [1.61, 1.75], "surface O (which had bonds to 2 Ti)": [-1.04, -1.24], "adsorbate Cl (which had bonds to 1 Ga)": [-0.54, -0.6], "surface Ti (which had bonds to 5 O)": [2.29, 2.31]}}, "dipole_of_the_free_adsorbate_debye": 0.0, "shift_of_the_vacuum_level_on_adsorption_eV": 0.65, "vibrations": {"about": "Harmonic and unscaled. The slab is fixed but for atoms bonded to the adsorbate (unless 6.5 or more times as heavy as their partner), so some modes are partly the slab's. The zero-point change is with all of it fixed. The adsorbed list has only modes with over 12% of their kinetic energy on the adsorbate, so it may lack the Ga–O stretching against the surface, in which mostly the slab's lighter atom moves. Modes against the surface are rough, and those under 100 cm⁻¹ aren't listed.", "free_per_cm": [464, 464, 378, 138, 125, 125], "adsorbed_per_cm": [427, 354, 345, 316, 296, 211, 171, 169, 126, 113], "change_of_zero_point_energy_on_adsorption_eV": 0.03}, "other_relaxed_structures": [{"binding": "It is split into Cl2Ga (bonded to the surface's O and Ti) and Cl (bonded to the surface's Ti). Within the adsorbate 1 Ga–Cl bond opened.", "energy_from_the_same_zero_eV": -1.94}], "structure": {"about": "In Å, from the slab's nearest atom, with z along the outward normal.", "cell_ang": [[11.325, 0.0, 0.0], [0.0, 10.247, 0.0], [0.0, 0.0, 34.0]], "adsorbate": ["Ga 0.00 0.88 1.65", "Cl 1.77 2.21 1.69", "Cl 0.00 -0.62 3.15", "Cl -1.77 2.21 1.69"], "nearest_atoms_of_the_slab": ["O 0.00 0.00 0.00", "Ti 1.91 3.40 -0.73", "Ti -1.91 3.40 -0.73", "O 0.00 2.92 -0.76", "O 3.79 2.90 -0.65", "O -3.79 2.90 -0.65", "O -1.89 1.48 -1.49", "O 1.89 1.48 -1.49", "Ti 0.00 1.17 -1.61", "O 1.87 5.05 0.06", "O -1.87 5.05 0.06", "O -3.76 -0.09 -0.01", "O 3.76 -0.09 -0.01", "Ti 0.00 -1.72 -0.89", "Ti 3.77 1.07 -1.43", "Ti -3.77 1.07 -1.43"]}}, "orbital_levels_from_the_vacuum_eV": {"about": "A thin slab's edges differ from a thick crystal's, and may be those of either face. An empty level within 1.2 eV of the vacuum is left out.", "r²SCAN+rVV10": {"clean_slab_over_the_whole_zone": {"highest_filled": -7.73, "lowest_empty": -4.96}, "free_adsorbate": {"highest_filled": -8.37, "lowest_empty": -2.71}, "clean_slab_on_the_mesh": {"highest_filled": -7.85, "lowest_empty": -4.96}, "with_the_adsorbate_on_the_mesh": {"highest_filled": -8.45, "lowest_empty": -5.6, "shares_of_those_on_the_adsorbate": [0.88, 0.0]}}, "HSE06": {"clean_slab_over_the_whole_zone": {"highest_filled": -8.46, "lowest_empty": -4.55}, "free_adsorbate": {"highest_filled": -9.06, "lowest_empty": -2.45}, "clean_slab_on_the_mesh": {"highest_filled": -8.58, "lowest_empty": -4.55}, "with_the_adsorbate_on_the_mesh": {"highest_filled": -9.11, "lowest_empty": -5.21, "shares_of_those_on_the_adsorbate": [0.96, 0.0]}}}, "runs_below": "They are those on the slab with its adsorbate, and any that ran out of memory. The references' had like inputs, and are left out with their warnings. The first steps were stopped after six on purpose, which the DFT code can call a failure.", "run_times": ["relaxations with a learned potential, and not DFT (148 atoms): 25 s on one shared H100.", "search for poses with the learned potential PET-MAD-S 1.6.0 and D3 (148 atoms): 1,621 s on 16 vCPUs (AMD EPYC).", "r²SCAN+rVV10 first steps from several poses in the DFT code, 3 runs (148 atoms): 278 to 1,253 s each on 8 vCPUs (AMD EPYC, Intel Xeon).", "r²SCAN+rVV10 relaxation, 4 runs (148 atoms): 86 to 300 s each on 8 vCPUs (AMD EPYC, Intel Xeon).", "r²SCAN+rVV10 forces at displaced structures, for vibrations, in the DFT code (148 atoms): 2,587 s on 8 vCPUs (Intel Xeon).", "r²SCAN+rVV10 single point, 2 runs (148 atoms): 183 to 744 s each on 8 vCPUs (AMD EPYC, Intel Xeon).", "rev-vdW-DF2 and RPBE single points (148 atoms): 71 s on 8 vCPUs (Intel Xeon).", "HSE06 single point (148 atoms): 1,839 s on 8 vCPUs (Intel Xeon).", "run in the DFT code that needed more memory: 1,756 s on 8 vCPUs (Intel Xeon).", "ωB97M-V single point (148 atoms): 2,551 s on 16 vCPUs (Intel Xeon)."]}